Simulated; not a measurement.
{"material": "amorphous SiO₂/largely crystalline HfO₂ with an oxide layer of 75% Y and 25% P", "family": "dipole layers between amorphous silica and largely crystalline hafnia", "design": {"dopant": "P", "codopant": "Y", "share": 75}, "added_cations_1e14_per_cm2": {"P": 1.81, "Y": 5.44}, "method": "Learned potentials made this structure. NEP89 quenched the two films, and PET-MAD relaxed them, and then, with every mass set to 25 u, melted the middle of the stack at 5000 K, held it at 3200 K for 4.5 ps, cooled it to 1400 K in 9 ps and then to 100 K, and relaxed it. r²SCAN at 500 eV (PAW, Γ point, dipole correction) then relaxed it for up to 12 steps, towards 0.12 eV/Å. Atoms tagged 0 stayed where the potentials put them, and those tagged 2 moved as one body. The undoped stacks' and crystalline oxides' values were calculated beforehand in the DFT code, with the same PAW files. A threshold shift is the vacuum step of a blank, which is the same stack with a layer of HfO₂, less this stack's. In trials with P alone, no chain of bonds joined the silica to the hafnia in 3 of 16 cells. The shift of such a cell is that of two separate faces with the oxide between them, and not of a bonded gate stack.", "check_against_measurements": "This method missed its check: for six elements, differences between mean shifts were 0.32 V off, where 0.25 was allowed and predicting no change gives 0.44. That supports a large change's direction, and not its size. The other quantities are unchecked. No measured shift was compared for P. Measured with Y alone, in other stacks: −0.14 V for 0.1 nm of its oxide, and −0.22 V for 0.7 nm (Zheng et al., IEEE Transactions on Electron Devices, 2022).", "limits": "There is no silicon channel, gate metal or fixed charge, and the layer was put at the interface by hand. The potentials have no explicit long-range electrostatics. PET-MAD's energies favour large dipoles more than r²SCAN's do, so it probably exaggerates differences between layers. The slab's free faces can set its gap. The melt's height is fixed by an assumed volume for each oxide, which the added thickness mostly repeats.", "note": "This is one small glass. Its step scatters from glass to glass by 0.6 to 1.2 V, depending on the layer, so only the mean of many is a prediction. A state's shares are as the DFT code divides it among the atoms, and another division would give other shares.", "zero_of_the_shifts": "The blank only adds HfO₂ to HfO₂, which should shift nothing, yet its vacuum step lies 0.26 ± 0.05 V from that of the stack with no layer, for an unknown cause. So the zero of these shifts is unsure by about that much, and those from the blank were mostly more negative than the measured ones.", "threshold_shift_of_all_cells_V": {"mean": -0.339, "standard_error": 0.076, "cells": 128, "mean_from_the_stack_with_no_layer": -0.074}, "r2SCAN": {"vacuum_step_hafnia_less_silica_eV": -0.084, "slab_gap_eV": 4.05, "highest_filled_state_shares": {"O": 0.95, "Si": 0.0, "Hf": 0.05, "Y": 0.0, "P": 0.0}, "lowest_empty_state_shares": {"O": 0.7, "Si": 0.16, "Hf": 0.03, "Y": 0.11, "P": 0.01}, "threshold_shift_V": -1.812, "largest_force_left_eV_per_angstrom": 0.08, "dopants": {"P": {"effective_coordination_number": 3.94, "oxygen_bond_angstrom": 1.542, "share_of_its_oxygens_on_Si": 0.25, "share_of_its_oxygens_on_Hf": 0.5}, "Y": {"effective_coordination_number": 5.6, "oxygen_bond_angstrom": 2.271, "share_of_its_oxygens_on_Si": 0.27, "share_of_its_oxygens_on_Hf": 0.83}}, "Si_O_Si_bridges": 43, "oxygens_on_one_Si": 10, "O_O_bonds": 0}, "structure_from_the_learned_potentials": {"cell_angstrom": [10.5, 10.5, 30.0], "elements": "O O O O Si Si O Si Si Si Si O O Si O O O O Si O O O Si O O O Si Si O Si Si Si Si O O O O Si O O O Si O Si O O O O Si O O O O O O Si Si O Si O O O O O Si O O O O Si O O Hf O O O O O O O O O O O O O O Hf O Hf O Hf O O Hf O O O O O Hf Hf O Hf O O O O O Hf O Hf Hf Hf O Hf O Hf O Hf O O O O O O Hf Hf Hf O Hf O O O Hf Hf Hf O O O O Hf Hf O Y O O P O Y O O O O O P O O Y Y O Y O O Y O", "tags": "1110011010111111010010010010010001010111011110111000001101001110101001011121111211222112221122121211212122222221122212121212111222121121211211121111111111111111111111", "positions_angstrom": [[1.178, 3.608, 11.004], [2.329, 7.225, 13.056], [2.553, 4.479, 15.136], [1.158, 9.436, 7.51], [10.282, 9.322, 8.317], [7.86, 6.675, 11.955], [5.275, 1.475, 12.289], [3.871, 9.848, 6.825], [3.09, 3.773, 13.794], [7.702, 5.45, 6.776], [3.936, 0.151, 9.713], [4.145, 6.921, 11.119], [1.036, 6.325, 11.006], [1.273, 4.47, 16.148], [1.888, 2.779, 13.287], [9.656, 2.994, 12.727], [6.388, 6.367, 6.577], [0.476, 1.054, 11.777], [8.786, 3.986, 9.169], [4.925, 8.612, 6.655], [10.183, 4.77, 9.336], [4.45, 1.598, 9.146], [5.206, 7.167, 7.338], [10.234, 7.196, 13.351], [5.641, 7.363, 8.903], [8.546, 9.056, 5.737], [3.686, 6.512, 12.602], [4.771, 2.083, 7.633], [7.656, 3.997, 6.042], [1.085, 4.955, 10.078], [1.164, 9.407, 5.899], [3.706, 4.853, 8.233], [9.131, 0.048, 6.14], [4.818, 4.961, 9.443], [3.899, 6.18, 7.297], [8.235, 3.341, 10.519], [9.299, 10.493, 7.769], [8.36, 3.773, 12.075], [6.908, 10.008, 12.892], [7.671, 7.199, 13.512], [9.624, 7.906, 7.856], [1.084, 10.255, 11.005], [4.31, 9.598, 13.16], [5.877, 2.544, 13.372], [5.102, 10.0, 10.673], [0.422, 7.996, 5.491], [2.593, 0.153, 10.641], [6.553, 6.135, 11.15], [5.335, 6.349, 10.132], [3.931, 3.467, 7.401], [6.352, 2.299, 7.501], [4.395, 0.877, 6.59], [0.125, 0.099, 5.433], [2.744, 9.601, 5.64], [8.636, 7.935, 18.798], [0.673, 2.633, 12.2], [9.46, 7.758, 6.22], [0.832, 8.998, 12.034], [7.792, 2.586, 6.847], [8.871, 6.288, 6.0], [8.766, 5.322, 12.171], [6.861, 3.625, 12.665], [0.785, 9.552, 17.453], [8.246, 1.367, 5.858], [5.501, 10.379, 12.204], [8.867, 2.793, 8.058], [4.526, 3.096, 14.082], [2.251, 5.004, 8.932], [7.91, 5.144, 8.382], [0.907, 7.336, 12.295], [3.472, 9.816, 8.413], [0.118, 9.751, 9.825], [9.259, 9.035, 16.994], [5.894, 8.08, 18.598], [1.477, 9.496, 24.564], [0.704, 3.886, 19.492], [10.365, 4.851, 15.425], [8.957, 0.086, 18.674], [0.355, 5.912, 20.858], [6.719, 5.998, 24.567], [3.129, 9.385, 20.902], [5.615, 5.918, 19.916], [1.791, 7.746, 22.747], [9.534, 9.501, 24.514], [9.531, 6.005, 24.522], [8.914, 9.975, 15.078], [0.938, 0.981, 19.559], [5.572, 0.748, 24.136], [4.321, 4.255, 22.554], [8.163, 6.002, 23.045], [0.953, 7.519, 19.047], [4.555, 7.764, 20.274], [4.321, 0.748, 22.549], [7.047, 4.25, 22.751], [8.895, 6.375, 15.053], [7.046, 0.75, 22.751], [3.32, 4.318, 18.971], [4.277, 6.008, 24.512], [8.642, 4.576, 18.592], [0.956, 3.037, 16.826], [5.575, 4.25, 24.139], [4.627, 0.918, 20.495], [7.045, 7.75, 22.754], [4.664, 4.208, 20.438], [1.794, 0.748, 22.747], [9.574, 0.75, 22.561], [9.533, 2.5, 24.516], [6.72, 9.5, 24.567], [1.792, 4.252, 22.741], [2.909, 9.498, 23.031], [4.278, 9.501, 24.504], [9.718, 0.643, 20.442], [1.794, 9.585, 19.35], [0.329, 0.748, 24.142], [9.573, 4.252, 22.562], [5.571, 7.749, 24.14], [0.355, 9.375, 20.75], [0.329, 4.249, 24.143], [5.648, 9.56, 20.584], [0.327, 7.747, 24.145], [8.359, 6.068, 20.9], [1.476, 5.995, 24.565], [8.358, 9.505, 20.956], [1.476, 2.502, 24.558], [3.341, 8.205, 18.507], [3.163, 2.399, 20.85], [7.069, 0.144, 15.318], [2.912, 6.0, 23.034], [8.161, 9.5, 23.043], [4.279, 2.5, 24.503], [9.47, 4.36, 20.438], [6.72, 2.499, 24.563], [7.196, 9.734, 17.118], [7.805, 4.961, 15.994], [8.164, 2.499, 23.042], [9.831, 7.625, 20.487], [2.91, 2.501, 23.029], [5.72, 2.565, 20.665], [8.806, 2.461, 20.833], [9.574, 7.747, 22.561], [1.647, 5.597, 17.268], [1.771, 5.632, 19.438], [7.249, 9.533, 19.259], [4.321, 7.748, 22.551], [8.97, 9.09, 12.916], [4.696, 7.186, 13.762], [5.712, 9.035, 15.16], [6.128, 1.85, 17.536], [10.321, 7.614, 15.936], [4.743, 9.542, 17.376], [3.372, 8.67, 15.394], [3.449, 0.468, 18.726], [6.084, 0.818, 18.762], [5.64, 3.196, 17.928], [6.878, 1.852, 14.384], [4.492, 8.616, 14.353], [3.181, 6.14, 20.852], [8.554, 7.895, 11.2], [7.212, 6.191, 18.117], [1.743, 7.735, 16.758], [5.287, 1.062, 16.46], [2.198, 2.445, 18.673], [3.482, 4.925, 12.7], [7.95, 7.449, 16.402], [9.055, 3.476, 16.813], [7.549, 1.821, 16.903]]}, "structure_after_r2SCAN": {"cell_angstrom": [10.5, 10.5, 30.0], "elements": "O O O O Si Si O Si Si Si Si O O Si O O O O Si O O O Si O O O Si Si O Si Si Si Si O O O O Si O O O Si O Si O O O O Si O O O O O O Si Si O Si O O O O O Si O O O O Si O O Hf O O O O O O O O O O O O O O Hf O Hf O Hf O O Hf O O O O O Hf Hf O Hf O O O O O Hf O Hf Hf Hf O Hf O Hf O Hf O O O O O O Hf Hf Hf O Hf O O O Hf Hf Hf O O O O Hf Hf O Y O O P O Y O O O O O P O O Y Y O Y O O Y O", "tags": "1110011010111111010010010010010001010111011110111000001101001110101001011121111211222112221122121211212122222221122212121212111222121121211211121111111111111111111111", "positions_angstrom": [[1.235, 3.585, 10.974], [2.381, 7.123, 13.044], [2.656, 4.429, 15.057], [1.158, 9.436, 7.51], [10.282, 9.322, 8.317], [7.921, 6.617, 11.901], [5.392, 1.432, 12.273], [3.871, 9.848, 6.825], [3.223, 3.708, 13.743], [7.702, 5.45, 6.776], [3.971, 0.139, 9.714], [4.179, 6.9, 11.094], [1.074, 6.305, 10.971], [1.372, 4.319, 16.069], [2.02, 2.718, 13.215], [9.757, 2.972, 12.7], [6.388, 6.367, 6.577], [0.539, 1.028, 11.758], [8.786, 3.986, 9.169], [4.925, 8.612, 6.655], [10.19, 4.75, 9.33], [4.45, 1.598, 9.146], [5.206, 7.167, 7.338], [10.292, 7.143, 13.312], [5.641, 7.363, 8.903], [8.546, 9.056, 5.737], [3.755, 6.451, 12.579], [4.771, 2.083, 7.633], [7.656, 3.997, 6.042], [1.094, 4.937, 10.072], [1.164, 9.407, 5.899], [3.706, 4.853, 8.233], [9.131, 0.048, 6.14], [4.84, 4.947, 9.415], [3.899, 6.18, 7.297], [8.266, 3.28, 10.502], [9.299, 10.493, 7.769], [8.447, 3.725, 12.052], [6.987, 9.916, 12.81], [7.742, 7.087, 13.464], [9.624, 7.906, 7.856], [1.133, 10.222, 10.997], [4.39, 9.556, 13.12], [6.004, 2.469, 13.385], [5.16, 9.983, 10.628], [0.422, 7.996, 5.491], [2.642, 0.122, 10.648], [6.599, 6.083, 11.106], [5.366, 6.326, 10.119], [3.931, 3.467, 7.401], [6.352, 2.299, 7.501], [4.395, 0.877, 6.59], [0.125, 0.099, 5.433], [2.744, 9.601, 5.64], [8.752, 7.713, 18.741], [0.77, 2.6, 12.174], [9.46, 7.758, 6.22], [0.923, 8.944, 11.998], [7.792, 2.586, 6.847], [8.871, 6.288, 6.0], [8.852, 5.273, 12.05], [6.978, 3.575, 12.696], [0.9, 9.345, 17.396], [8.246, 1.367, 5.858], [5.582, 10.334, 12.167], [8.867, 2.793, 8.058], [4.646, 3.031, 14.074], [2.251, 5.004, 8.932], [7.91, 5.144, 8.382], [0.973, 7.287, 12.277], [3.472, 9.816, 8.413], [0.144, 9.75, 9.818], [9.362, 8.834, 16.965], [6.007, 7.854, 18.548], [1.592, 9.251, 24.501], [0.798, 3.656, 19.384], [10.474, 4.7, 15.332], [9.072, -0.15, 18.622], [0.472, 5.668, 20.794], [6.835, 5.753, 24.504], [3.236, 9.133, 20.836], [5.722, 5.684, 19.863], [1.907, 7.501, 22.684], [9.65, 9.256, 24.452], [9.647, 5.76, 24.459], [9.005, 9.822, 15.052], [1.049, 0.757, 19.505], [5.688, 0.503, 24.073], [4.437, 4.011, 22.491], [8.279, 5.757, 22.982], [1.073, 7.304, 18.995], [4.658, 7.534, 20.218], [4.437, 0.504, 22.486], [7.163, 4.005, 22.688], [8.966, 6.222, 15.017], [7.162, 0.505, 22.688], [3.414, 4.084, 18.899], [4.393, 5.763, 24.449], [8.761, 4.355, 18.52], [1.092, 2.859, 16.697], [5.691, 4.005, 24.076], [4.74, 0.707, 20.449], [7.161, 7.505, 22.691], [4.763, 3.977, 20.376], [1.91, 0.503, 22.684], [9.689, 0.505, 22.498], [9.649, 2.255, 24.453], [6.836, 9.255, 24.504], [1.908, 4.007, 22.678], [3.025, 9.253, 22.968], [4.394, 9.256, 24.441], [9.834, 0.408, 20.39], [1.9, 9.363, 19.306], [0.445, 0.503, 24.079], [9.688, 4.007, 22.499], [5.687, 7.504, 24.077], [0.467, 9.146, 20.698], [0.445, 4.004, 24.08], [5.742, 9.337, 20.519], [0.442, 7.502, 24.082], [8.479, 5.835, 20.815], [1.591, 5.75, 24.502], [8.47, 9.266, 20.896], [1.592, 2.257, 24.495], [3.456, 7.994, 18.427], [3.276, 2.176, 20.769], [7.178, 0.022, 15.339], [3.028, 5.755, 22.971], [8.277, 9.255, 22.98], [4.394, 2.256, 24.44], [9.586, 4.118, 20.367], [6.836, 2.255, 24.5], [7.287, 9.542, 17.083], [7.92, 4.764, 15.915], [8.279, 2.255, 22.979], [9.955, 7.388, 20.432], [3.026, 2.256, 22.966], [5.831, 2.344, 20.638], [8.924, 2.222, 20.766], [9.69, 7.502, 22.498], [1.726, 5.416, 17.216], [1.878, 5.404, 19.371], [7.354, 9.304, 19.218], [4.437, 7.503, 22.488], [9.028, 9.01, 12.9], [4.77, 7.136, 13.709], [5.798, 8.955, 15.106], [6.251, 1.677, 17.539], [10.409, 7.405, 15.922], [4.849, 9.371, 17.358], [3.442, 8.6, 15.333], [3.566, 0.253, 18.673], [6.208, 0.622, 18.733], [5.792, 3.028, 17.937], [6.997, 1.734, 14.369], [4.568, 8.564, 14.308], [3.291, 5.904, 20.783], [8.6, 7.846, 11.156], [7.32, 5.975, 18.098], [1.855, 7.555, 16.698], [5.402, 0.92, 16.453], [2.294, 2.22, 18.591], [3.622, 4.856, 12.645], [8.014, 7.272, 16.35], [9.176, 3.294, 16.733], [7.672, 1.638, 16.893]]}, "run_times": ["melt and quench of 2 cells with the learned potential PET-MAD, 64 runs (166 atoms): 2,109 to 5,119 s each on 4 vCPUs (AMD EPYC, Intel Xeon).", "r²SCAN relaxation, 128 runs (166 atoms): 110 to 1,414 s each on 16 vCPUs (AMD EPYC, Intel Xeon).", "HSE06 single point, 4 runs (166 atoms): 738 to 1,141 s each on 16 vCPUs (Intel Xeon)."]}